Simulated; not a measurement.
{"material": "amorphous Si₄₁Al₃₁Sr₁₉Y₉ oxide", "family": "silicate, aluminate and oxynitride glasses", "design": {"Al": 31, "Mg": 0, "Sr": 19, "La": 0, "Y": 9, "Sc": 0, "Ta": 0, "Ti": 0, "nitrogen": 0}, "nominal_atomic_percent": {"Si": 15.71, "Al": 11.88, "Sr": 7.28, "Y": 3.45, "O": 61.69}, "method": "A learned potential (a NEP fitted to r²SCAN) cooled 16 melts of about 401 atoms from 3628 K at 7 K/ps in LAMMPS. Anions were kept from pairing in the melts, and any percentage of N in the name is of the anions. The densities and neighbours are the potential's, at 300 K, over the 16 that stayed amorphous. The mean coordination counts the anions around a cation, which lie within 2.4 Å of Al, 2.1 Å of Si, 3.3 Å of Sr and 3 Å of Y. The neighbours are counted in the same way. The rest are means over small cells, which the potential quenched faster. r²SCAN in the DFT code relaxed the atoms without spin, in a cell whose volume the potential had set, and HSE06 was run on the result. A gap lies between a cell's highest filled and lowest empty levels at Γ, so tail and defect states count. The formation energy is from the elements' crystals and O₂ and N₂ molecules, with no correction. The quench is many orders of magnitude faster than any real melt's, and the glass has no hydrogen or pores, so a deposited film may be denser or lighter. This composition may crystallise or unmix when it is really melted.", "check_against_measurements": {"summary": "This method's density was compared with 56 measurements on bulk silicate, aluminate and oxynitride glasses, of which 23 were new after the potential's last refit. It was 4% low on average and 11% low at worst, in the only glass with Ta, and a change between two glasses was off by 3.7% (root mean square). Only one glass had Ti, and every one with nitrogen also had Mg, Sr, Sc, Y or La. The number density is the same quantity over the known mean mass, so it has the same errors. No deposited film was compared, and nor was any gap, formation energy or coordination number.", "properties": {"density": {"bar": "met", "least_change_taken_as_resolved": "8%"}, "number density": {"bar": "met", "least_change_taken_as_resolved": "8%"}}}, "density_g_per_cm3": {"mean": 3.168, "standard_error": 0.01}, "atoms_per_nm3": {"mean": 70.866, "standard_error": 0.214}, "mean_coordination": {"mean": 4.857, "standard_error": 0.014}, "formation_energy_ev_per_atom": {"mean": -3.168, "standard_error": 0.008}, "r2scan_gap_ev": {"mean": 4.442, "standard_error": 0.059}, "hse06_gap_ev": {"mean": 5.511, "standard_error": 0.055}, "each_glass_density_g_per_cm3": [3.208, 3.172, 3.103, 3.126, 3.155, 3.251, 3.17, 3.131, 3.136, 3.179, 3.21, 3.145, 3.141, 3.203, 3.163, 3.2], "neighbours": {"Al": {"O": {"number": 4.096, "distance_angstrom": 1.777}}, "Si": {"O": {"number": 4.003, "distance_angstrom": 1.634}}, "Sr": {"O": {"number": 7.214, "distance_angstrom": 2.711}}, "Y": {"O": {"number": 6.398, "distance_angstrom": 2.364}}}, "small_cells": {"asked": 6, "relaxed": 6, "with_hse06": 6, "whose_relaxation_ended_early": 0, "with_crystalline_order": 0}, "run_times": ["a learned potential's quench at 7 K/ps in LAMMPS, 4 melts to a run, 4 runs (399 to 402 atoms): 4,333 to 4,568 s each on 4 vCPUs (AMD EPYC).", "a learned potential's quench of 6 small cells in LAMMPS (78 atoms): 253 s on 4 vCPUs (AMD EPYC).", "r²SCAN relaxation, 6 runs (76 to 81 atoms): 38 to 66 s each on 16 vCPUs (AMD EPYC, Intel Xeon).", "r²SCAN single point, 6 runs (76 to 81 atoms): 10 to 12 s each on 16 vCPUs (AMD EPYC, Intel Xeon).", "HSE06 single point, 6 runs (76 to 81 atoms): 18 to 26 s each on 16 vCPUs (AMD EPYC, Intel Xeon)."]}